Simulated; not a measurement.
{"formula": "Cr2Ni3Pt3", "space_group": "Pmmm", "property": "magnetic moments under pressure", "method": {"name": "r²SCAN, from cells of slightly less and more volume with the shape and atoms relaxed, at 0 K", "program": "dft", "known_error": "In our tests of r²SCAN on three strongly magnetic metals, the net moment's fall with pressure was within 12% of the measured one in two of them, but three times too small in YFe₂, and in 29 crystals whose d ln m/d ln V was 1 or more, another meta-GGA found no magnetic order in half, and typically differed by a factor of two in the rest."}, "notes": ["The values leave out spin–orbit coupling.", "The remaining notes are on the crystal's structure and ground state.", "r²SCAN puts the magnetic metals Cr, Fe and Co too low in energy beside many of their compounds, so one that has been made can seem unstable, most of all where that element is among its competing phases.", "r²SCAN can give a metal moments that are too large, or that the real one lacks, and can choose the wrong order."], "caution": "The crystal's structure or ground state is in some doubt; see the notes after the results.", "values": {"log_moment_slope_with_log_volume": 1.57, "hydrostatic_bulk_modulus_GPa": 204}, "structure": {"cell": {"a": 3.759, "b": 3.794, "c": 7.338}, "sites": [["Cr", "2q", 0, 0, 0.2443], ["Ni", "1b", 0.5, 0, 0], ["Ni", "2t", 0.5, 0.5, 0.2432], ["Pt", "1d", 0.5, 0, 0.5], ["Pt", "1e", 0, 0.5, 0], ["Pt", "1g", 0, 0.5, 0.5]], "relaxed_in": "r²SCAN", "starting_structure": "a calculated one from the Alexandria database"}, "ground_state": {"method": "r²SCAN", "program": "dft", "energy_above_hull_meV_per_atom": 79, "magnetic_order": "ferrimagnetic", "kind_of_order_is_decided_in_this_method": false}, "notes_on_the_results": {"notes": ["With 2% less and more volume (steps of 0.02 in ln V), and the shape and atoms relaxed, in the same magnetic order, the pressure changes by +4.30 and −3.86 GPa, which is a bulk modulus of 204 GPa. Each 1% of volume changes a by 0.36%, b by 0.32% and c by 0.33%.", "The integral of the spin density's size, which is 1.04 μB per atom, changes by −3.14% when squeezed and by +3.12% when stretched, so d ln m/d ln V is 1.57. The net moment changes by −0.025 and +0.023 μB per formula unit.", "The remaining notes are on the crystal's structure and ground state.", "The magnetic order is undecided, since the lowest states are too close to rank with confidence."]}, "run_times": {"this_property": ["r²SCAN relaxation in a fixed cell, 6 runs (8 atoms, 810 k-points, spin-polarised): from 16 s (1 step) to 50 s (4 steps) on 16 vCPUs (Intel Xeon), summing to 3.1 min."]}}